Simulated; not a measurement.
{"formula": "NaTl2UCl6", "space_group": "C2/m", "property": "Bader charges", "method": {"name": "r²SCAN+U (U = 1 eV on uranium), with Bader's analysis of the density", "program": "our DFT code", "known_error": "In our tests on over 100 crystals, our DFT code's and VASP's mean charges of an element differed by 0.01 e in the median, and by about 0.3 e at most, in perchlorates, where our DFT code's match a calculation with all the electrons."}, "notes": ["A Bader charge is not an oxidation state: in a salt it's usually smaller, and in an alloy it also counts how the atoms share the space.", "Our own script averages the atoms' charges, and gives any maximum of the density on a bond between two like atoms of a non-metal or metalloid to those atoms.", "The values leave out spin–orbit coupling.", "The remaining notes are on the crystal's structure and ground state.", "The ground state's moments on uranium are the spins alone, without the orbital moments that spin–orbit coupling brings. The real moments on uranium, and their order, may be quite different, or they may vanish.", "In our tests on UO₂, CeO₂ and CeF₃, the gap in r²SCAN+U was about 1 to 3 eV too narrow (against the measured gaps in Chen and Kaltsoyannis, J. Phys. Chem. C 126, 11426, 2022; Lukens et al., Chemical Science, 2023; and Itoh et al., Journal of Luminescence, 2009).", "With spin–orbit coupling a gap in r²SCAN+U is usually too narrow, so it needn't be nearer the real one than the gap without.", "r²SCAN+U can choose the wrong magnetic order, or give one to a crystal that really has none."], "caution": "The crystal's structure or ground state is in some doubt; see the notes after the results.", "structure": {"cell": {"a": 13.043, "b": 7.536, "c": 7.696, "beta": 125.76}, "sites": [["Na", "2a", 0, 0, 0], ["Tl", "4i", 0.2543, 0, 0.7796], ["U", "2d", 0, 0.5, 0.5], ["Cl", "4i", 0.2509, 0, 0.3558], ["Cl", "8j", 0.0606, 0.2483, 0.808]], "relaxed_in": "r²SCAN+U (U = 1 eV on uranium)", "starting_structure": "a calculated one from the Alexandria database"}, "values": {"mean_charges_e": {"Na": 0.89, "Tl": 0.78, "U": 2.13, "Cl": -0.76}, "mean_basin_volumes_Å3": {"Na": 9.1, "Tl": 34.8, "U": 21.5, "Cl": 34.4}}, "ground_state": {"method": "r²SCAN+U", "program": "our DFT code", "energy_above_hull_meV_per_atom": 38, "magnetic_order": "ferromagnetic", "kind_of_order_is_decided_in_this_method": false}, "notes_on_the_results": {"notes": ["The remaining notes are on the crystal's structure and ground state.", "The magnetic order is undecided, since the lowest states are too close to rank with confidence. The spins lie 7.5 Å or more apart and hardly couple, so they would be paramagnetic at all but the lowest temperatures."]}, "run_times": {"this_property": ["Our DFT code, r²SCAN+U single point with Bader charges (10 atoms, 128 k-points, spin-polarised): 31 s on 16 vCPUs (Intel Xeon)."]}}